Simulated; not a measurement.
{"step": "HCl* + O* → OH* + Cl*", "face": "CsCl-type RuSi(110)", "about": "Part of a network of reactions for the thermal atomic layer deposition of RuSi on itself. The slab was cut from the crystal at rev-vdW-DF2's lattice (a = 2.931 Å), and is 6.3 Å thick, with its lowest 50% of atoms held and Ru and Si outermost. In rev-vdW-DF2 it had the lowest surface energy of 8 endings of 5 low-index faces that aren't polar, each in its smallest cell, at chemical potentials midway between those of the film's equilibria with its two neighbouring solids. In rev-vdW-DF2's tests of this slab with Cl, CO and an adatom, a finer k-mesh than the energies' moved an energy of adsorption by up to 0.03 eV (1.5%), a wider cell (where the site was the same) by 0.02 eV (1.1%), and more held layers by 0.04 eV (2.2%), where the percentages are of those energies' mean size. The film is taken to be this form of the crystal, though it may grow in another, or be amorphous.", "method": "Plane-wave PAW DFT in our DFT code. rev-vdW-DF2 made the structures and vibrations, from starts that learned potentials proposed, and r²SCAN+rVV10, optB88-vdW and RPBE are single points on those structures. optB88-vdW is close kin to rev-vdW-DF2, so their agreement shows little, and RPBE has no dispersion, so it binds large fragments too weakly. A star marks what is adsorbed. Each fragment is alone in its cell on a clean face, where a film that grows is crowded and rough. Energies are electronic, with no zero-point energy unless they say so. The slab is Ru32Si32, with its lowest 32 atoms held, in a cell of 0.97 nm² by 22.5 Å, with a dipole correction. Its k-mesh is 2×2 shifted for structures and 3×3 for energies, which are extrapolated from a Gaussian smearing of 0.2 eV. Each energy had a search for lower electronic states. rev-vdW-DF2's also tested for a magnet, and the other methods have spin only where it found one. Wavenumbers are with the slab held still, so by the reduced mass the stretch of a bond to one of its atoms is too low, by up to about half where that atom is much the lighter. Reactants and products are each at their lowest found, and apart, from runs that aren't among those timed here. Atoms count as bonded within 1.22 times the sum of their covalent radii plus 0.1 Å, and hollows of different stacking aren't told apart.", "search": "The learned potential PET-MAD began 18 scans and 40 guesses with the bonds half made, and refined the lowest, which it also tried at 24 other places. Another learned potential climbed from 32 copies of the lowest tops. DFT tried 2 of the lowest paths, and a lower one may exist. Moves between sites and conformers are taken to be faster than the step. One calculator jumped between all these structures, which is the likely cause of any warning on its trajectory's energy.", "known_errors": ["Against 15 barriers of small molecules on Ru, Rh, Ir and NiAl, derived from measurements (three are those of functionals that match molecular beams, one of them RPBE), the mean absolute error was 0.41 eV (46% of the mean size) in rev-vdW-DF2, 0.50 (55%) in r²SCAN+rVV10, 0.35 (39%) in optB88-vdW and 0.16 (18%) in RPBE. On average rev-vdW-DF2 put the 7 from the gas 0.56 eV (77%) too low, the 5 splittings on the surface 0.29 eV (31%) too low and the 3 recombinations 0.28 eV (22%) too high. In rev-vdW-DF2, 29 differences between them of over 0.2 eV (0.87 on average) were 58% off, and 86% had the right sign. So rev-vdW-DF2 missed our pass mark (0.2 eV and 25%, with differences under 50% off and 85% right in sign). RPBE met it. Trends between faces are barely tested. No measured case had a halogen, a precursor or a large ligand, or was on Mo or a silicide.", "A random 162 steps were searched again on PET-MAD alone, about three times as hard and from another seed. In rev-vdW-DF2 its top was over 0.1 eV lower (about 14% of a typical barrier) in 24, and that much higher in 11. Only 10 of the lower ones were converged saddles that lead to the products, and those were at most 0.5 eV lower.", "As a test of the program alone, VASP made r²SCAN+rVV10 single points on the same structures for 1099 steps of smaller fragments without spin. Its barriers differed from our DFT code's by a mean 0.004 eV (0.6% of their mean size), and by at most 0.03."], "outcome": "The top is a saddle that was converged on DFT's forces, with a negative curvature along its mode. DFT relaxations from its two sides gave the structures before and after it. Those could stop at 0.05 eV/Å, so either may be a shelf and no true minimum.", "top_above_the_reactants_eV": {"rev-vdW-DF2": 0.09, "r²SCAN+rVV10": 0.09, "optB88-vdW": 0.08, "RPBE": 0.09, "range": "0.01 eV, of values near zero (0.01 eV without RPBE)"}, "reaction_energy_eV": {"rev-vdW-DF2": -0.68, "r²SCAN+rVV10": -0.57, "optB88-vdW": -0.79, "RPBE": -0.9, "range": "0.33 eV, 45% of their mean size (0.22 eV without RPBE)", "signs": "agree"}, "rates": {"about": "By transition-state theory, at kT/h over the highest in free energy of the top and the two sides, with no tunnelling, diffusion or count of equivalent paths. Where two fragments meet, a constant is per site, and is to be multiplied by both coverages. The adsorbate's atoms vibrate harmonically on a rigid slab, with imaginary modes and those under 50 cm⁻¹ raised to that, which understates the entropy of what is loosely bound.", "°C": [200, 300, 400], "forward": {"rev-vdW-DF2_zero_point_change_to_the_top_eV": -0.04, "rev-vdW-DF2_prefactor_over_the_top_at_300_°C_per_s": "7.8e+11", "log10_rate_constant_per_s": {"rev-vdW-DF2": [11.4, 11.4, 11.5], "r²SCAN+rVV10": [11.3, 11.4, 11.5], "optB88-vdW": [11.4, 11.5, 11.5], "RPBE": [11.3, 11.4, 11.4], "range": [0.1, 0.1, 0.1], "range_without_RPBE": [0.1, 0.1, 0.0]}}, "backward": {"rev-vdW-DF2_zero_point_change_to_the_top_eV": -0.11, "rev-vdW-DF2_prefactor_over_the_top_at_300_°C_per_s": "8.0e+11", "log10_rate_constant_per_s": {"rev-vdW-DF2": [4.9, 6.1, 7.0], "r²SCAN+rVV10": [6.0, 7.0, 7.7], "optB88-vdW": [3.8, 5.2, 6.2], "RPBE": [2.5, 4.2, 5.3], "range": [3.5, 2.8, 2.4], "range_without_RPBE": [2.2, 1.8, 1.5]}}}, "in_rev-vdW-DF2": {"apart": {"HCl*": "Cl to 1 Ru", "O*": "O to 2 Ru and 1 Si", "Cl*": "Cl to 2 Ru", "OH*": "O to 1 Si"}, "along_the_path": {"before": {"eV_against_the_top_on_the_structures_mesh": -0.11, "parting_Cl1–H2_Å": 1.31, "forming_H2–O3_Å": 1.83, "bonded": "O to 2 Ru and 1 Si"}, "top": {"eV_against_the_top_on_the_structures_mesh": 0.0, "parting_Cl1–H2_Å": 1.42, "forming_H2–O3_Å": 1.39, "bonded": "O to 2 Ru and 1 Si"}, "after": {"eV_against_the_top_on_the_structures_mesh": -0.73, "parting_Cl1–H2_Å": 2.09, "forming_H2–O3_Å": 1.0, "bonded": "Cl to 1 Ru; O to 1 Si"}}, "at_the_top": {"bonds_to_the_slab_Å": {"O3–Si(s)": [1.67], "O3–Ru(s)": [2.19, 2.36]}, "own_bonds_Å": {"Cl1–H2": 1.42}, "bader_charge_e": -1.35, "bader_charges_e": {"Cl1": -0.46, "H2": 0.46, "O3": -1.35}, "work_function_eV": {"clean": 5.14, "with_it": 5.4}, "d_band_centre_of_the_bonded_atoms_when_clean_eV": -1.33, "largest_move_of_a_slab_atom_Å": 0.32, "wavenumbers_cm-1": "209i 44 90 246 295 508 729 822 1347", "structure_Å": "Cl1 0.00 0.00 2.76; H2 -1.25 -0.32 2.14; O3 -2.10 -0.64 1.10; Si(s) -3.06 0.19 0.02; Ru(s) -1.83 -2.44 -0.13; Ru(s) -0.15 -0.06 -0.08"}}, "run_times": ["a search for a fragment's poses with the learned potential PET-MAD (66 atoms): 103 s on 16 vCPUs (AMD EPYC).", "a search for a step's saddles with the learned potential PET-MAD (67 atoms): 752 s on 16 vCPUs (AMD EPYC).", "rev-vdW-DF2 search for a saddle and its ends in our DFT code, with the learned potential PET-MAD choosing the steps, 2 runs (67 atoms): 124 to 326 s each on 16 vCPUs (AMD EPYC).", "rev-vdW-DF2 relaxation of a slab in our DFT code (64 atoms): 22 s on 16 vCPUs (AMD EPYC).", "rev-vdW-DF2 single point on a slab in our DFT code, with a search for lower electronic states, 3 runs (64 to 67 atoms): 13 to 222 s each on 16 vCPUs (AMD EPYC).", "r²SCAN+rVV10 single point on a slab in our DFT code, with a search for lower electronic states, 2 runs (64 to 67 atoms): 57 to 123 s each on 16 vCPUs (AMD EPYC).", "optB88-vdW single point on a slab in our DFT code, with a search for lower electronic states, 2 runs (64 to 67 atoms): 25 to 37 s each on 16 vCPUs (AMD EPYC).", "RPBE single point on a slab in our DFT code, with a search for lower electronic states, 2 runs (64 to 67 atoms): 15 to 45 s each on 16 vCPUs (AMD EPYC, Intel Xeon).", "searches for saddles and their ends with a learned potential, and not DFT (67 atoms): 26 s on one shared H100.", "rev-vdW-DF2 force constants of an adsorbate by finite differences in our DFT code (67 atoms): 231 s on 16 vCPUs (AMD EPYC)."]}